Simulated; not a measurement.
{"formula": "BiRhSe", "space_group": "P2_13", "property": "effective masses", "method": {"name": "r²SCAN without spin–orbit coupling or phonons, as the bare bands' conductivity masses, averaged over each edge's carriers at 300 K", "program": "The DFT code and BoltzTraP2 26.3.1", "known_error": "We have no test on the edges of a gap that may lie between d levels, whose masses depend strongly on the functional."}, "notes": ["The distance to the next band is the least at one k-point, among the states within 0.1 eV of the edge.", "Spin–orbit coupling on its heavy atoms can change the masses markedly.", "Coordinates of k are in the reciprocal axes of the conventional cell.", "The remaining notes are on the crystal's structure and ground state.", "The ground state's two gaps alone don't show whether spin–orbit coupling has inverted the bands.", "Without spin–orbit coupling, the gap in r²SCAN of a compound of Pb, Bi or Po can be far wider than the real one, as it is in PbTe and Bi₂Te₃.", "With spin–orbit coupling a gap in r²SCAN is usually too narrow, unless the bands are inverted, so it needn't be nearer the real one than the gap without."], "caution": "Some of these results are doubtful; see the notes after them.", "structure": {"cell": {"a": 6.34}, "sites": [["Bi", "4a", 0.3709, 0.3709, 0.3709], ["Rh", "4a", 0.0127, 0.0127, 0.0127], ["Se", "4a", 0.6219, 0.6219, 0.6219]], "relaxed_in": "r²SCAN", "starting_structure": "a calculated one from the Materials Project"}, "values": {"electron_mass_mₑ": 0.68, "electron_density_of_states_mass_mₑ": 2.2, "effective_density_of_conduction_states_at_300_K_per_cm3": 8.1e+19, "conduction_bottom_at": "near k = (0.46, 0.46, 0.46)", "distance_to_the_next_conduction_band_eV": 0.0, "hole_mass_mₑ": 0.38, "hole_density_of_states_mass_mₑ": 2.0, "effective_density_of_valence_states_at_300_K_per_cm3": 6.9e+19, "valence_top_at": "near k = (0.39, 0, 0.33)", "distance_to_the_next_valence_band_eV": 0.29}, "ground_state": {"method": "r²SCAN", "program": "dft", "energy_above_hull_meV_per_atom": 0, "magnetic_order": "none"}, "notes_on_the_results": {"notes": ["HSE06 puts the conduction bottom near k = (0.11, 0, 0), so the electrons' masses may differ from these."]}, "run_times": {"this_property": ["r²SCAN single point with band energies, 2 runs (12 atoms, 5×5×5 k-mesh): 22 s (bands at 2 k-points) and 33 s (bands at 22 k-points) on 4 vCPUs.", "r²SCAN single point with band energies, 5 runs (12 atoms, 5×5×5 k-mesh): from 30 s (bands at 139 k-points) to 84 s (bands at 320 k-points) on 16 vCPUs (AMD EPYC), summing to 4.8 min.", "BoltzTraP2, band interpolation and Boltzmann transport (12 atoms, 6 bands, 621 irreducible k-points): 15 s on 4 vCPUs (AMD EPYC).", "Together these used 82 vCPU-minutes."]}}